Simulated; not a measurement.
{"defect": "interstitial H", "place": "0.7 Å into the amorphous SiO₂ from interface 2, the first interface of SiO₂ with ZrO₂", "stack": "ZrO₂/SiO₂ on Si(001)", "series": ["interstitial H in a stack of ZrO₂/SiO₂ on Si(001), by its depth at interface 2, the first interface of SiO₂ with ZrO₂"], "model": "The clean cell has 289 atoms and is 10.9 × 10.9 Å in the plane. It repeats 16 Å of Si, 6 Å of amorphous SiO₂, 10 Å of amorphous ZrO₂ and 6 Å of amorphous SiO₂, with no vacuum. The cell is a periodic stack of 16 Å of Si(001), at its own r²SCAN lattice in the plane, and 10 Å of amorphous ZrO₂, of about 5.5 g/cm³, with 6 Å of amorphous SiO₂ between them on each side. The channel's two faces have 24 Si–O and 4 Si–H bonds, and 2 Si–Si between their own atoms. The film has just enough oxygen to close every shell. The learned potentials NEP89 and PET-MAD melted the film and cooled it over about 160 ps, with restraints that kept the faces' chosen bonds, the layers and a small dipole, and kept it from crystallising. It was chosen from several such quenches for a clean gap and a weak field in the channel, in r²SCAN, as HfO₂/SiO₂ on Si(001), whose elements were then changed. r²SCAN made and undid 12 defects in it, to let it settle, and relaxed its atoms and its period. A real interface has many local structures, and this is only one model.", "method": "Plane-wave PAW DFT in our DFT code, with waves that fade out about a cutoff of 510 eV and end at 561, the one k-point (¼, ¼, ¼) and 0.01 eV of Gaussian smearing. The meta-GGA r²SCAN and the screened hybrid HSE06 each relaxed all the atoms, at a fixed lattice. The learned potential PET-MAD, which knows no charge, relaxed 78 starts near this site and proposed 29 forms. Rough neutral single points, and then the relaxed states' orbitals, suggested which charges could be stable with the Fermi level between about -1.6 and 2.7 eV on HSE06's scale below. No charge past ±4 was tried, nor past ±2 in a cell that differs from the clean one only by an O atom or an added H. r²SCAN relaxed the likeliest forms, and some that were built by rule, with the charge +1, 0 or −1. In each charge that it held, it also relaxed any new form among the lowest two that another learned potential found from those forms and 32 or more distortions. That search had two rounds, whose starts and forms are counted together, repeats included. The second had more and other distortions, and handed up to twice as many forms to r²SCAN. HSE06 relaxed the lowest of them and further starts, with the charge +1, 0 or −1. Each charge's lowest state was then solved again, in every functional, with a free spin and a search for lower electronic states. A charge counts only if it stays at the defect. Its periodic images are removed by this study's own solution of Komsa and Pasquarello's model, with a Gaussian charge and a fitted dipole between layers of calculated permittivity, lined up at the far atoms. As a check, HSE06 relaxed each state again in a cell of twice the area, without that search. A layer's band edges are calculated apart, in the same functional on a k-mesh, and lined up by the potential at its inner atoms. They are the bulk material's, and lack a thin layer's confinement, though a monolayer's are those of the lone sheet. A crystal's have r²SCAN's shift from spin–orbit coupling, which nothing else has, and a glass's lie in the tails of its bands. No energy has vibrations or temperature.", "known_errors": "Against 10 measured levels of dangling bonds at Si and SiC under SiO₂, HSE06 was 0.58 eV off on average (28% of the gap). That failed our check, as it did no better between like cases than predicting no change. On Si its +1/0 levels were on average 0.31 eV too low (28%), and its 0/−1 levels 0.13 eV too high (12%). On SiC those of a C adatom over a second-layer C, which may not be the measured centre, were 2.01 eV too high (62%). Against 46 measured levels of main-group defects in bulk crystals, placed in the middle of such stacks' channels, HSE06 gave a value for 43, and was 0.13 eV off on average (7% of the gap). That missed our marks, but beat predicting no change between like cases. Against 24 measured levels of transition metals placed likewise, HSE06 was 0.18 eV off on average (13% of the gap). That passed our check. Against 9 measured levels in insulators, which are less surely assigned, HSE06 gave a value for 7, and was 0.54 eV off on average (8% of the insulator's calculated gap), mostly too low. That missed our marks, but beat predicting no change between like cases. Against 36 measured valence offsets at insulators, HSE06 was 0.73 eV off on average (36% of their size), mostly too low. That missed our marks, but beat predicting no change between like cases. HSE06's isotropic hyperfine couplings were a median of 22% from 9 measured ones. That missed our marks, but beat predicting no change between like cases. This stack's HSE06 barrier for holes from Si into amorphous SiO₂, as a mean over its interfaces, is 0.61 eV (14%) under the median of 4 laboratories' measurements. This stack's HSE06 barrier for electrons from the valence edge of Si into amorphous SiO₂, as a mean over its interfaces, is 0.63 eV (15%) under the median of 2 laboratories' measurements. A 4×4 k-mesh moved r²SCAN's formation energies of seven defects by up to 0.03 eV (about 1%) in a stack on Si that is 12 Å wide, and a Si vacancy's by 0.18 eV (about 5%) in one of 11 Å. The search for forms had one round unless the method says two, and it can miss a lower one, above all in a glass. After one round, a harder search put some charge over 0.1 eV lower in r²SCAN in 18 of 70 random defects, by 0.55 eV on average (19% of those formation energies) and up to 1.3. After two, a third round did so in 8 of 50 others, by 0.47 eV on average (23% of those formation energies) and up to 1.0. A state with fewer than two unpaired electrons had our DFT code's light search for lower electronic states, and its standard one lowered none of 180 such states. In 139 defects, VASP's r²SCAN levels on the same structures differed by 0.02 eV on average (0.8% of the first layer's HSE06 gap).", "notes": ["In HSE06's charge 0 the H is no atom or hydride, but still a proton on an anion, and each electron beyond charge +1 lies on the stack's own atoms beside it.", "The defect may have further levels in its own layer's wider gap, since a charge whose orbital lies in the bands of Si can't be kept on it here.", "In charge −1 it lies 2.7 Å into the amorphous SiO₂ from interface 2, the first interface of SiO₂ with ZrO₂.", "At a level outside the gap of Si, one of the two charges would in time give its carrier to those bands. It stays at the defect here, since this thin cell's gap is wider or its own atoms hold it."], "conventions": "Edges, levels and orbitals count from each functional's own valence edge of Si, where that layer comes nearest to the defect. A formation energy has the Fermi level there, and exchanges atoms with H₂ molecules. Atoms keep their numbers in the clean stack. The near atoms' places count from the defect's centre, with z across the layers. Each is at its periodic image nearest that, so a bond may cross the cell's edge. An IAO charge is an atom's charge in our DFT code's intrinsic atomic orbitals. A distortion includes any shift of whole layers against each other, which so small a cell can exaggerate.", "band_edges_eV": {"HSE06": {"Si": {"valence": 0.0, "conduction": 1.13}, "amorphous SiO₂": {"valence": -3.52, "conduction": 3.95}, "amorphous ZrO₂": {"valence": -3.09, "conduction": 1.97}}, "HISS": {"Si": {"valence": 0.0, "conduction": 1.41}, "amorphous SiO₂": {"valence": -4.03, "conduction": 4.51}, "amorphous ZrO₂": {"valence": -3.52, "conduction": 2.34}}, "TASK": {"Si": {"valence": 0.0, "conduction": 1.0}, "amorphous SiO₂": {"valence": -3.27, "conduction": 5.23}, "amorphous ZrO₂": {"valence": -2.83, "conduction": 1.84}}, "r²SCAN": {"Si": {"valence": 0.0, "conduction": 0.76}, "amorphous SiO₂": {"valence": -2.93, "conduction": 3.44}, "amorphous ZrO₂": {"valence": -2.63, "conduction": 1.36}}, "G₀W₀ from HSE06, in the bulk crystal, on HSE06's scale, with no like correction to the defect's levels": {"known_error": "G₀W₀'s edges aren't shown to be better than the hybrids'. It has no vertex terms or vibrations, its gap of Si is 1.41 eV, or 26% over the 1.12 measured at room temperature, and a start from r²SCAN made seven crystals' gaps 6 to 15% narrower.", "Si": {"valence": -0.55, "conduction": 0.86}}}, "lowest held charges as the Fermi level rises through the gap of Si": {"HSE06": ["+1", "−1"], "HISS": ["+1", "−1"], "TASK": ["+1", "−1"], "r²SCAN": ["+1", "−1"]}, "charge_transition_levels": [{"charges": "+1/0", "eV": {"HSE06": 2.61, "HISS": 2.83, "TASK": 2.6, "r²SCAN": 2.23}, "against Si": {"over the conduction edge": ["HSE06", "HISS", "TASK", "r²SCAN"]}, "in_HSE06": {"both_charges_can_be_the_lowest": false, "note": "The two charges differ in their bonds, so the distortion and any relaxation energy include that rebonding, which may have a barrier.", "from the edges of Si, eV": {"over_valence": 2.61, "under_conduction": -1.48}, "from the edges of amorphous SiO₂, eV": {"over_valence": 6.13, "under_conduction": 1.35}, "from the edges of amorphous ZrO₂, eV": {"over_valence": 5.7, "under_conduction": -0.63}, "eV in a cell of twice the area": 2.66}}, {"charges": "+1/−1", "eV": {"HSE06": 0.63, "HISS": 0.79, "TASK": 0.25, "r²SCAN": 0.32}, "against Si": {"in the gap": ["HSE06", "HISS", "TASK", "r²SCAN"]}, "in_HSE06": {"both_charges_can_be_the_lowest": true, "mass_weighted_distortion_angstrom_root_u": 9.0, "note": "The two charges differ in their bonds, so the distortion and any relaxation energy include that rebonding, which may have a barrier.", "from the edges of Si, eV": {"over_valence": 0.63, "under_conduction": 0.49}, "from the edges of amorphous SiO₂, eV": {"over_valence": 4.15, "under_conduction": 3.32}, "from the edges of amorphous ZrO₂, eV": {"over_valence": 3.72, "under_conduction": 1.34}, "eV in a cell of twice the area": 0.63}}, {"charges": "0/−1", "eV": {"HSE06": -1.34, "HISS": -1.25, "TASK": -2.11, "r²SCAN": -1.58}, "against Si": {"under the valence edge": ["HSE06", "HISS", "TASK", "r²SCAN"]}, "in_HSE06": {"both_charges_can_be_the_lowest": false, "mass_weighted_distortion_angstrom_root_u": 13.2, "note": "The two charges differ in their bonds, so the distortion and any relaxation energy include that rebonding, which may have a barrier.", "from the edges of Si, eV": {"over_valence": -1.34, "under_conduction": 2.47}, "from the edges of amorphous SiO₂, eV": {"over_valence": 2.18, "under_conduction": 5.29}, "from the edges of amorphous ZrO₂, eV": {"over_valence": 1.75, "under_conduction": 3.31}, "eV in a cell of twice the area": -1.41}}], "U = E(q+1) + E(q−1) − 2E(q), in eV, by q": {"0": {"HSE06": -3.95, "HISS": -4.08, "TASK": -4.71, "r²SCAN": -3.82}}, "charge_states": [{"charge": "+1", "formation_energy_eV": {"HSE06": -0.5, "HISS": -0.68, "r²SCAN": -0.16}, "in_HSE06": {"net_spin_moment_mu_B": 0, "atoms": [{"atom": "H290", "bonds_angstrom": {"O264": 0.961}, "iao_charge": 0.43}], "new_bonds_angstrom": {"O264–H290": 0.96}, "largest_move_of_a_host_atom_angstrom": {"within 5 Å": 0.27, "beyond": 0.07}, "included_correction_for_periodic_images_eV": -0.1, "near_atoms_angstrom": {"H290": [0.11, 0.22, -0.06], "O264": [0.52, 0.29, 0.8], "O163": [-1.46, 1.53, 0.28], "Si135": [2.08, -0.15, 1.0], "O143": [2.2, -1.59, 0.32], "Zr216": [-0.43, 2.02, 1.93], "O249": [-2.64, -0.71, 0.74], "Si269": [-2.74, 0.71, -0.11], "O221": [-1.22, -2.51, -1.11], "O183": [-0.67, -2.5, 1.82], "O173": [3.05, 0.9, 0.32], "O205": [-0.72, 0.95, -3.11], "O284": [-0.47, 0.52, 3.34], "O242": [-2.91, 0.49, -1.71], "O200": [2.3, -0.05, 2.64], "O256": [1.48, 2.6, 1.96], "Zr260": [-2.25, -2.83, 0.47]}}, "change of HSE06's formation energy in a cell of twice the area, eV": 0.02, "higher_forms_without_the_electronic_search": {"r²SCAN": [{"eV_higher": 0.18, "net_spin_moment_mu_B": 0, "new_bonds_angstrom": {"O163–H290": 0.99}}, {"eV_higher": 0.22, "net_spin_moment_mu_B": 0, "new_bonds_angstrom": {"O183–H290": 0.99}}, {"eV_higher": 1.09, "net_spin_moment_mu_B": 0, "new_bonds_angstrom": {"O143–H290": 0.98}, "broken_bonds_angstrom": {"O173–Zr208": 2.93}}]}}, {"charge": "0", "formation_energy_eV": {"HSE06": 2.11, "HISS": 2.14, "r²SCAN": 2.07}, "in_HSE06": {"net_spin_moment_mu_B": 1, "atoms": [{"atom": "H290", "bonds_angstrom": {"O264": 0.994}, "iao_charge": 0.34}, {"atom": "Si269", "bonds_angstrom": {"O163": 1.59, "O242": 1.635, "O249": 1.654}, "bond_angles_degrees": [101.1, 117.6, 117.9], "iao_charge": 1.35, "iao_charge_in_the_clean_stack": 1.76}, {"atom": "O158", "bonds_angstrom": {"Zr144": 2.064, "Zr245": 2.082, "Zr260": 2.207}, "bond_angles_degrees": [102.6, 126.0, 131.4], "iao_charge": -0.82, "iao_charge_in_the_clean_stack": -0.83}, {"atom": "Zr230", "bonds_angstrom": {"O265": 1.993, "O277": 2.043, "O130": 2.086, "O252": 2.095, "O139": 2.176, "O249": 2.204}, "iao_charge": 1.6, "iao_charge_in_the_clean_stack": 1.56}, {"atom": "O252", "bonds_angstrom": {"Zr140": 1.89, "Zr230": 2.095}, "bond_angles_degrees": [105.6], "iao_charge": -0.73, "iao_charge_in_the_clean_stack": -0.85}], "new_bonds_angstrom": {"O264–H290": 0.99}, "broken_bonds_angstrom": {"O158–Zr230": 3.06, "O252–Si269": 3.42}, "largest_move_of_a_host_atom_angstrom": {"within 5 Å": 0.84, "beyond": 0.97}, "hirshfeld_spins": {"Si269": 0.48, "H290": 0.1, "O242": 0.08, "O264": 0.07}, "hyperfine_couplings_MHz": [{"atom": "Si269", "isotope": "Si-29", "isotropic": -782.5, "principal_values": [-886.9, -730.7, -729.9]}, {"atom": "O264", "isotope": "O-17", "isotropic": -80.0, "principal_values": [-100.9, -69.8, -69.4]}, {"atom": "O249", "isotope": "O-17", "isotropic": -49.8, "principal_values": [-65.9, -42.1, -41.4]}, {"atom": "O242", "isotope": "O-17", "isotropic": -37.6, "principal_values": [-64.6, -24.5, -23.5]}], "included_correction_for_periodic_images_eV": 0.0, "near_atoms_angstrom": {"H290": [0.0, 0.0, 0.0], "O264": [0.53, 0.49, 0.68], "Si269": [-2.07, 0.25, -0.34], "Si135": [1.99, -0.11, 1.1], "O163": [-1.83, 1.58, 0.51], "O143": [2.11, -1.51, 0.34], "Zr216": [-0.53, 2.04, 1.96], "O249": [-2.77, -0.73, 0.79], "O221": [-1.28, -2.49, -1.07], "O183": [-0.62, -2.44, 1.79], "O173": [3.1, 0.96, 0.68], "O242": [-2.81, 0.4, -1.79], "O284": [-0.55, 0.48, 3.32], "O205": [-0.65, 0.9, -3.23], "O200": [2.13, -0.08, 2.73], "O256": [1.37, 2.66, 2.0], "Zr260": [-2.35, -2.85, 0.54], "Zr245": [-1.6, -1.37, 3.45], "O265": [-3.25, 0.09, 3.54], "O158": [-2.94, -2.75, 2.66], "Zr230": [-4.51, -0.19, 2.03], "O252": [-4.65, 1.76, 1.3], "Zr140": [4.88, 1.72, -0.02], "O139": [5.4, -0.4, 0.1], "O277": [4.64, 0.36, 2.96], "O130": [-5.31, -2.04, 2.58], "Zr144": [-4.45, -3.7, 3.71]}}, "change of HSE06's formation energy in a cell of twice the area, eV": 0.08}, {"charge": "−1", "formation_energy_eV": {"HSE06": 0.77, "HISS": 0.89, "r²SCAN": 0.49}, "in_HSE06": {"net_spin_moment_mu_B": 0, "atoms": [{"atom": "H290", "bonds_angstrom": {"Zr140": 1.834}, "iao_charge": -0.28}, {"atom": "Zr140", "bonds_angstrom": {"H290": 1.834, "O201": 1.968, "O173": 2.031, "O252": 2.081, "O139": 2.183}, "iao_charge": 1.57, "iao_charge_in_the_clean_stack": 1.73}, {"atom": "O286", "bonds_angstrom": {"Zr182": 2.061, "Zr208": 2.064, "Zr239": 2.173}, "bond_angles_degrees": [99.0, 104.5, 106.1], "iao_charge": -0.77, "iao_charge_in_the_clean_stack": -0.77}], "new_bonds_angstrom": {"Zr140–H290": 1.83}, "broken_bonds_angstrom": {"Zr140–O286": 2.89}, "largest_move_of_a_host_atom_angstrom": {"within 5 Å": 0.57, "beyond": 0.26}, "localised_orbitals": [{"eV": -2.27, "spin": "both", "filling": 1.0, "share_on_the_near_atoms": 0.84, "largest_shares": {"H290": 0.61, "Zr140": 0.13}}], "included_correction_for_periodic_images_eV": -0.08, "near_atoms_angstrom": {"O264": [0.53, 0.46, 0.8], "Si135": [1.98, -0.06, 1.09], "O163": [-1.66, 1.64, 0.28], "Zr216": [-0.41, 1.94, 1.81], "O143": [2.26, -1.47, 0.37], "O249": [-2.67, -0.72, 0.7], "Si269": [-2.81, 0.69, -0.16], "O221": [-1.29, -2.57, -1.15], "O183": [-0.68, -2.47, 1.85], "O173": [3.13, 1.03, 0.7], "O205": [-0.72, 0.93, -3.17], "O284": [-0.52, 0.55, 3.36], "O242": [-2.93, 0.45, -1.77], "O200": [2.25, -0.06, 2.76], "Zr260": [-2.24, -2.82, 0.52], "O256": [1.43, 2.71, 2.06], "O252": [-4.22, 1.19, 0.53], "Zr208": [3.38, 1.97, 2.79], "H290": [4.37, 0.61, -2.06], "Zr140": [4.81, 1.3, -0.42], "Zr239": [2.12, 4.61, 1.45], "O139": [5.23, -0.77, 0.17], "O286": [3.91, 3.38, 1.37], "O201": [-5.39, 2.93, -1.26], "Zr182": [5.37, 4.54, 2.24]}}, "change of HSE06's formation energy in a cell of twice the area, eV": 0.01, "higher_forms_without_the_electronic_search": {"r²SCAN": [{"eV_higher": 0.21, "net_spin_moment_mu_B": 0, "new_bonds_angstrom": {"Si269–H290": 1.45}, "broken_bonds_angstrom": {"O158–Zr230": 2.97, "O252–Si269": 3.46}}, {"eV_higher": 0.75, "net_spin_moment_mu_B": 0, "new_bonds_angstrom": {"Zr253–H290": 1.95, "Zr260–H290": 2.07, "Zr285–H290": 1.97}}, {"eV_higher": 1.08, "net_spin_moment_mu_B": 0, "new_bonds_angstrom": {"Zr216–H290": 2.01, "Zr245–H290": 1.99}}, {"eV_higher": 1.41, "net_spin_moment_mu_B": 0, "new_bonds_angstrom": {"Si135–H290": 1.6, "Zr285–H290": 2.05}}]}}], "agreement_of_the_functionals": {"formation_energies_of_one_sign": "3 of 3"}, "run_times": ["r²SCAN relaxation in our DFT code, 25 runs (289 to 290 atoms): 106 to 2,194 s each on 16 vCPUs (AMD EPYC, Intel Xeon, Intel Xeon 6975P-C).", "search of the defect's forms with the learned potential PET-MAD, 2 runs (290 atoms): 416 to 523 s each on 16 vCPUs (AMD EPYC, Intel Xeon).", "r²SCAN single point with a search for lower states in our DFT code, 4 runs (289 to 290 atoms): 267 to 674 s each on 16 vCPUs (AMD EPYC, Intel Xeon).", "r²SCAN rough single points on the proposed forms in our DFT code, 8 runs (290 atoms): 96 to 445 s each on 16 vCPUs (AMD EPYC, Intel Xeon).", "r²SCAN relaxation in our DFT code, 2 runs (290 atoms): 20 to 41 s each on one H100.", "relaxations with a learned potential, and not DFT, 6 runs (290 atoms): 11 to 21 s each on one shared H100.", "HSE06 relaxation in our DFT code, 4 runs (289 to 290 atoms): 528 to 2,910 s each on 32 vCPUs (AMD EPYC, Intel Xeon).", "HSE06 single point with a search for lower states in our DFT code, 4 runs (289 to 290 atoms): 1,065 to 2,258 s each on 32 vCPUs (AMD EPYC, Intel Xeon).", "HISS single point with a search for lower states in our DFT code, 4 runs (289 to 290 atoms): 1,199 to 2,014 s each on 32 vCPUs (AMD EPYC).", "TASK single point with a search for lower states in our DFT code, 4 runs (289 to 290 atoms): 371 to 741 s each on 16 vCPUs (AMD EPYC, Intel Xeon, Intel Xeon Platinum 8488C).", "HSE06 relaxation in our DFT code, 4 runs (578 to 579 atoms): 58 to 132 s each on one H100."]}